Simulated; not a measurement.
{"formula": "GdPt2In", "space_group": "P6_3/mmc", "property": "orbital make-up of the electronic states", "method": {"name": "r²SCAN, with Löwdin's projections of the states", "program": "our DFT code", "known_error": "In our tests on 61 crystals, our DFT code and VASP agreed within 0.05 eV on a centre and 1 point on a share nine times in ten, but another choice of orbitals often changes a share by 10 to 60% of itself, and typically moves a centre by 0.1 eV, or by 0.3 for an early metal's d and 0.7 for a metal's p."}, "notes": ["Our DFT code projects the states on free atoms' orbitals, made orthogonal by Löwdin's method, and our own script averages over energy, so counts and shares are approximate.", "A shell's centre is the mean energy of the middle 80% of its filled states, over all its element's atoms, and its marks are the means around their 10% and 90% points. Its count includes its share of the bonds, so a formally empty shell has one too.", "r²SCAN puts Gd's filled 4f states about 3 eV too high, and its empty ones too low.", "Energies are from the Fermi level, and states are counted down to −12 eV, or −17 for Gd 5d, In 5s and In 5p. A shell may have gaps between its marks, so its centre is a mean and needn't be a level. Weight in a distant band can pull a mark far out, and the centre too.", "Densities of states are of both spins, and are converged to about 5%, except beside narrow peaks and in dips. Those at the Fermi level are averaged over about 0.1 eV, so beside a steep edge they take in its tail.", "The rest of the states lies in shells that aren't named, such as most elements' outer s, or in no orbital, as between the atoms. Most metals' empty p shells aren't projected on, so their neighbours' counts and shares take in part of that weight.", "The d shell of Gd is wide enough to take in part of the neighbours' states, so its weight in the filled states and at the Fermi level can be too high.", "These states are calculated without spin–orbit coupling, which would split Gd 4f, In 5p and Pt 5d.", "The remaining notes are on the crystal's structure and ground state.", "r²SCAN can choose the wrong magnetic order in a metal."], "caution": "The crystal's structure or ground state is in some doubt; see the notes after the results.", "structure": {"cell": {"a": 4.564, "c": 9.092}, "sites": [["Gd", "2c", "1/3", "2/3", 0.25], ["Pt", "4f", "1/3", "2/3", 0.5899], ["In", "2a", 0, 0, 0]], "relaxed_in": "r²SCAN", "starting_structure": "a calculated one from the Materials Project"}, "values": {"filled_shells": {"Gd 5d": {"electrons_per_atom": 2.1, "centre_eV": -2.92, "lower_mark_eV": -6.1, "upper_mark_eV": -0.5}, "Gd 4f": {"electrons_per_atom": 7.1, "centre_eV": -5.12, "lower_mark_eV": -5.2, "upper_mark_eV": -4.9}, "Pt 5d": {"electrons_per_atom": 9.0, "centre_eV": -3.22, "lower_mark_eV": -4.8, "upper_mark_eV": -1.7}, "In 5s": {"electrons_per_atom": 1.2, "centre_eV": -6.25, "lower_mark_eV": -8.2, "upper_mark_eV": -1.3}, "In 5p": {"electrons_per_atom": 2.1, "centre_eV": -3.47, "lower_mark_eV": -6.0, "upper_mark_eV": -0.5}}, "states_at_the_fermi_level_per_eV_per_atom": 0.48, "mean_states_per_eV_per_atom_in_ranges_from_the_fermi_level": {"−1.5 to 0 eV": 0.46, "−0.3 to 0 eV": 0.42, "0 to 0.3 eV": 0.54, "0 to 1.5 eV": 0.47}, "shares_at_the_fermi_level_percent": {"In 5p": 33, "Gd 5d": 28, "Pt 5d": 21, "In 5s": 3, "Gd 4f": 1, "the rest": 15}, "states_at_the_fermi_level_per_eV_per_atom_of_its_element": {"Gd 5d": 0.53, "Gd 4f": 0.025, "Pt 5d": 0.2, "In 5s": 0.053, "In 5p": 0.62}}, "ground_state": {"method": "r²SCAN", "program": "our DFT code", "energy_above_hull_meV_per_atom": 0, "magnetic_order": "ferromagnetic", "kind_of_order_is_decided_in_this_method": false}, "notes_on_the_results": {"notes": ["Within 1.5 eV of the Fermi level the density of states, per eV and atom and averaged over about 0.1 eV, is highest (0.88) at the lower end of that range. Within 1.5 eV of the Fermi level it is lowest (0.24) at +0.85 eV.", "The remaining notes are on the crystal's structure and ground state.", "The magnetic order is undecided, since the lowest states are too close to rank with confidence."]}, "run_times": {"this_property": ["Our DFT code, r²SCAN single point with density of states (8 atoms, 324 k-points, 2,312-point k-mesh for the density of states, spin-polarised): 31 s on 16 vCPUs (AMD EPYC)."]}}